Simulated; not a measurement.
{"material": "GaN with Sc on 33.3% of the cation sites, with the dopants in quasi-random arrangement 2, stress-free", "series": ["GaN with 16 Sc on cation sites, in a cell of 48 formula units, stress-free: the dopants' arrangement changes", "GaN with n Sc on cation sites, in a cell of 48 formula units, with the dopants in quasi-random arrangement 2, stress-free: the number n changes"], "method": "Plane-wave PAW DFT in our DFT code, with static nuclei, in a neutral periodic cell of 48 formula units, Ga32Sc16N48. Structures were searched with the learned potential PET-MAD, which also proposed the steps, and relaxed on r²SCAN+rVV10's forces at the k-point (¼, ¼, ¼). Values in r²SCAN, PBEsol and LDA are each relaxed again in that functional, on its own lattice, and HSE06's are single points on the r²SCAN+rVV10 structures. Energies, gaps and charges are taken on four k-points that include Γ, after a search for lower electronic states, which also tries spin in the main method, and in the others if the gap is narrow. A gap is between the last filled and the first empty level there, a defect's included. The smooth cutoff is centred at 570 eV, or 510 eV in HSE06. The cell's size and c/a are free, and it keeps its hexagonal or cubic shape. The cations are in one fixed quasi-random arrangement. Coordinations are Hoppe's effective ones, with their weighted bond lengths. The layered structure is the wurtzite's own cell, relaxed with each column's mean buckling held at zero, so it needn't be a minimum. Rock salt and zinc blende have a quasi-random arrangement of their own. Two cells' levels are lined up by the mean electrostatic potential at their N atoms. There is no vibrational, surface or interface energy.", "known_errors": ["The checks against measurements give mean differences, for r²SCAN+rVV10 unless another method is named. Our marks were set beforehand. A value's is in brackets, and changes between compositions or stresses have to be within 50% of their size, with 80% going the right way.", "The lattice constant a, against AlScN and GaScN films: 0.8% off on 13 values (mark 1%); the changes are 31% off; 9 of 9 go the right way. This met our marks.", "The ratio c/a, against AlScN, AlBN, GaScN and ZnMgO films: 0.9% off on 20 values (mark 1.5%); the changes are 33% off; 12 of 12 go the right way. This met our marks.", "The HSE06 gap, against AlScN, AlBN, AlYN and ZnMgO films: 12% off on 13 values (mark 10%); the changes are 39% off; 7 of 8 go the right way. This missed our marks.", "The dopant's share past which rock salt is lower than wurtzite, against where it first appears in films: 33% off on 4 values (mark 25%). This missed our marks. It's 49% against 35 to 40% in AlScN, 37% against 58% in ZnMgO, and 19% against 30% in AlCrN.", "Other dopants weren't checked, nor the effects of vacancies or strain.", "VASP's r²SCAN+rVV10 differs by 1% on 7 energies (of 339 meV per formula unit on average).", "In undoped crystals, on 33 energies (of 350 meV per formula unit on average), the differences from the RPA are 3% for r²SCAN+rVV10, 5% for r²SCAN, 9% for PBEsol, 6% for LDA and 4% for HSE06.", "A doped cell's stress-free phases are searched twice, the second time harder. So a lower form may remain.", "Another quasi-random arrangement of the dopants changed 36 energies between phases by 5% on average, and 27 meV per formula unit at most."], "energy_over_the_wurtzite_phase_meV_per_formula_unit": {"layered hexagonal (held flat)": {"r²SCAN+rVV10": 202.6, "r²SCAN": 213.9, "PBEsol": 184.4, "LDA": 184.4, "HSE06": 211.5, "methods_agree_on_the_sign": "yes"}, "rock salt": {"r²SCAN+rVV10": 361.5, "r²SCAN": 417.6, "PBEsol": 339.3, "LDA": 330.7, "HSE06": 423.2, "methods_agree_on_the_sign": "yes"}, "zinc blende": {"r²SCAN+rVV10": 67.3, "r²SCAN": 66.4, "PBEsol": 62.3, "LDA": 63.7, "HSE06": 71.0, "methods_agree_on_the_sign": "yes"}}, "lowest_of_these": {"r²SCAN+rVV10": "wurtzite", "r²SCAN": "wurtzite", "PBEsol": "wurtzite", "LDA": "wurtzite", "HSE06": "wurtzite"}, "changes": {"from": "GaN with Sc on 33.3% of the cation sites, stress-free", "the wurtzite phase's own energy, in meV per formula unit": {"r²SCAN+rVV10": -7.0, "r²SCAN": -6.7, "PBEsol": -7.2, "LDA": -7.8, "HSE06": -6.4, "methods_agree_on_the_sign": "yes"}, "the layered hexagonal (held flat) phase's energy over the wurtzite phase's, in meV per formula unit": {"r²SCAN+rVV10": 2.9, "r²SCAN": 2.5, "PBEsol": 2.9, "LDA": 3.6, "HSE06": 2.5, "methods_agree_on_the_sign": "yes"}, "the rock salt phase's energy over the wurtzite phase's, in meV per formula unit": {"r²SCAN+rVV10": 8.7, "r²SCAN": 8.4, "PBEsol": 8.8, "LDA": 9.7, "HSE06": 7.8, "methods_agree_on_the_sign": "yes"}, "the zinc blende phase's energy over the wurtzite phase's, in meV per formula unit": {"r²SCAN+rVV10": 9.4, "r²SCAN": 9.1, "PBEsol": 9.5, "LDA": 10.3, "HSE06": 8.6, "methods_agree_on_the_sign": "yes"}, "the wurtzite phase's gap, in eV": {"r²SCAN+rVV10": -0.03, "r²SCAN": -0.03, "PBEsol": -0.03, "LDA": -0.02, "HSE06": -0.03, "methods_agree_on_the_sign": "too close to tell"}, "the wurtzite phase's last filled and first empty levels, in eV": {"HSE06": [0.03, 0.0]}}, "phases": {"wurtzite": {"search": "PET-MAD relaxed 51 starts, of which 51 kept this phase, and r²SCAN+rVV10 refined 2.", "r²SCAN+rVV10": {"a_A": 3.301, "c_A": 5.179, "c_over_a": 1.569, "mean_u": 0.3873, "least_and_most_buckling_of_a_column_A": [0.45, 0.65], "volume_per_cation_site_A3": 24.44, "by_element": {"Ga": {"coordination": 4.0, "bond_A": 1.959, "bader_charge_e": 1.64}, "Sc": {"coordination": 4.0, "bond_A": 2.078, "bader_charge_e": 1.89}, "N": {"coordination": 3.9, "bond_A": 1.991, "bader_charge_e": -1.73}}}, "r²SCAN": {"a_A": 3.307, "c_A": 5.197}, "PBEsol": {"a_A": 3.301, "c_A": 5.181}, "LDA": {"a_A": 3.272, "c_A": 5.13}, "gap_eV": {"r²SCAN+rVV10": 2.9, "r²SCAN": 2.91, "PBEsol": 2.46, "LDA": 2.66, "HSE06": 3.71}}, "layered hexagonal (held flat)": {"r²SCAN+rVV10": {"a_A": 3.451, "c_A": 4.542, "c_over_a": 1.316, "mean_u": 0.5, "least_and_most_buckling_of_a_column_A": [0.0, 0.0], "volume_per_cation_site_A3": 23.43, "by_element": {"Ga": {"coordination": 4.0, "bond_A": 1.997, "bader_charge_e": 1.68}, "Sc": {"coordination": 4.7, "bond_A": 2.125, "bader_charge_e": 1.9}, "N": {"coordination": 4.2, "bond_A": 2.037, "bader_charge_e": -1.75}}}, "r²SCAN": {"a_A": 3.455, "c_A": 4.565}, "PBEsol": {"a_A": 3.453, "c_A": 4.537}, "LDA": {"a_A": 3.424, "c_A": 4.489}, "gap_eV": {"r²SCAN+rVV10": 2.11, "r²SCAN": 2.1, "PBEsol": 1.68, "LDA": 1.89, "HSE06": 2.87}, "last_filled_and_first_empty_levels'_shifts_from_the_wurtzite_phase_eV": {"HSE06": [0.84, 0.0]}}, "rock salt": {"search": "PET-MAD relaxed 51 starts, of which 51 kept this phase, and r²SCAN+rVV10 refined 2.", "r²SCAN+rVV10": {"a_A": 4.316, "volume_per_cation_site_A3": 20.09, "by_element": {"Ga": {"coordination": 5.9, "bond_A": 2.134, "bader_charge_e": 1.7}, "Sc": {"coordination": 5.9, "bond_A": 2.193, "bader_charge_e": 1.92}, "N": {"coordination": 5.9, "bond_A": 2.152, "bader_charge_e": -1.77}}}, "r²SCAN": {"a_A": 4.324}, "PBEsol": {"a_A": 4.315}, "LDA": {"a_A": 4.277}, "gap_eV": {"r²SCAN+rVV10": 2.22, "r²SCAN": 2.19, "PBEsol": 1.69, "LDA": 1.78, "HSE06": 2.94}, "last_filled_and_first_empty_levels'_shifts_from_the_wurtzite_phase_eV": {"HSE06": [0.59, -0.19]}}, "zinc blende": {"search": "PET-MAD relaxed 51 starts, of which 51 kept this phase, and r²SCAN+rVV10 refined 2.", "r²SCAN+rVV10": {"a_A": 4.614, "volume_per_cation_site_A3": 24.56, "by_element": {"Ga": {"coordination": 4.0, "bond_A": 1.962, "bader_charge_e": 1.62}, "Sc": {"coordination": 4.0, "bond_A": 2.073, "bader_charge_e": 1.88}, "N": {"coordination": 3.9, "bond_A": 1.993, "bader_charge_e": -1.71}}}, "r²SCAN": {"a_A": 4.624}, "PBEsol": {"a_A": 4.615}, "LDA": {"a_A": 4.572}, "gap_eV": {"r²SCAN+rVV10": 2.93, "r²SCAN": 2.94, "PBEsol": 2.49, "LDA": 2.68, "HSE06": 3.76}, "last_filled_and_first_empty_levels'_shifts_from_the_wurtzite_phase_eV": {"HSE06": [-0.21, -0.16]}}}, "r²SCAN+rVV10_structure_of_the_wurtzite_phase": {"cell_A": [[9.904, 0.0, 0.0], [0.0, 11.436, 0.0], [0.0, 0.0, 10.358]], "fractional_positions": {"Ga": "0.0018 0.0012 0.0001; 0.1570 0.2507 0.0016; 0.0039 0.1660 0.2516; 0.1628 0.4213 0.2556; 0.9981 0.9991 0.5028; 0.1637 0.2536 0.5027; 0.0059 0.1659 0.7518; 0.1636 0.4147 0.7482; 0.1600 0.7540 0.0003; 0.0024 0.6657 0.2528; 0.1646 0.9130 0.2535; 0.9988 0.5019 0.5054; 0.1598 0.7474 0.5019; 0.0049 0.6715 0.7507; 0.1612 0.9162 0.7497; 0.4956 0.2553 0.5110; 0.3221 0.1701 0.7550; 0.4947 0.4182 0.7486; 0.3220 0.6660 0.2539; 0.4995 0.9151 0.2574; 0.3266 0.4998 0.5063; 0.3274 0.6694 0.7491; 0.6701 0.9982 0.9990; 0.8385 0.2396 0.0003; 0.6753 0.9987 0.5045; 0.8420 0.2505 0.5043; 0.8403 0.4114 0.7525; 0.8380 0.7520 0.9999; 0.6750 0.6637 0.2586; 0.6726 0.4935 0.5082; 0.8423 0.7522 0.5019; 0.8432 0.9166 0.7547", "Sc": "0.0003 0.5007 0.9938; 0.3275 0.9957 0.9979; 0.5017 0.2490 0.9864; 0.3278 0.1711 0.2440; 0.4960 0.4228 0.2538; 0.3266 0.0055 0.4957; 0.3250 0.5040 0.9929; 0.5039 0.7523 0.0078; 0.4982 0.7444 0.4817; 0.4996 0.9147 0.7413; 0.6652 0.1627 0.2550; 0.8381 0.4144 0.2491; 0.6746 0.1665 0.7368; 0.6710 0.5020 0.9914; 0.8383 0.9148 0.2424; 0.6727 0.6669 0.7363", "N": "0.0142 0.0054 0.1883; 0.1545 0.2607 0.1902; 0.0029 0.1645 0.4416; 0.1621 0.4174 0.4465; 0.0018 0.0026 0.6918; 0.1639 0.2521 0.6907; 0.0017 0.1622 0.9399; 0.1628 0.4068 0.9336; 0.0073 0.5060 0.1943; 0.1630 0.7516 0.1906; 0.9993 0.6645 0.4422; 0.1544 0.9096 0.4414; 0.0003 0.5041 0.6967; 0.1663 0.7521 0.6896; 0.9998 0.6756 0.9378; 0.1536 0.9126 0.9370; 0.3323 0.9905 0.2040; 0.5013 0.2535 0.1869; 0.3319 0.1815 0.4445; 0.4995 0.4206 0.4572; 0.3218 0.0066 0.6985; 0.4872 0.2522 0.7029; 0.3184 0.1690 0.9464; 0.4974 0.4222 0.9371; 0.3213 0.5056 0.1939; 0.5000 0.7456 0.2185; 0.3157 0.6597 0.4412; 0.5084 0.9247 0.4489; 0.3277 0.5017 0.6965; 0.4906 0.7415 0.6839; 0.3244 0.6794 0.9381; 0.5074 0.9206 0.9412; 0.6581 0.9918 0.1890; 0.8405 0.2395 0.1896; 0.6676 0.1703 0.4633; 0.8371 0.4141 0.4505; 0.6811 0.9911 0.6909; 0.8522 0.2531 0.6906; 0.6788 0.1585 0.9394; 0.8356 0.4013 0.9421; 0.6680 0.5066 0.1925; 0.8365 0.7401 0.1904; 0.6833 0.6586 0.4514; 0.8359 0.9171 0.4431; 0.6702 0.4862 0.6984; 0.8497 0.7571 0.6889; 0.6771 0.6755 0.9362; 0.8371 0.9175 0.9475"}}, "run_times": ["one phase's search with PET-MAD, and its r²SCAN+rVV10 relaxations in our DFT code, 6 runs (96 atoms): 81 to 288 s each on 8 vCPUs (AMD EPYC, Intel Xeon).", "one route's r²SCAN+rVV10 relaxations and elastic bands in our DFT code, with starts and steps from PET-MAD (96 atoms): 700 s on 8 vCPUs (AMD EPYC).", "r²SCAN+rVV10 single points in our DFT code, with a search for lower electronic states and Bader charges (96 atoms): 2,331 s on 8 vCPUs (Intel Xeon).", "the phases, bands and saddle relaxed again in r²SCAN, in our DFT code, with steps from PET-MAD (96 atoms): 675 s on 8 vCPUs (Intel Xeon).", "r²SCAN single points in our DFT code, with a search for lower electronic states (96 atoms): 539 s on 8 vCPUs (Intel Xeon).", "the phases, bands and saddle relaxed again in PBEsol, in our DFT code, with steps from PET-MAD (96 atoms): 1,018 s on 8 vCPUs (Intel Xeon).", "PBEsol single points in our DFT code, with a search for lower electronic states (96 atoms): 100 s on 8 vCPUs (Intel Xeon).", "the phases, bands and saddle relaxed again in LDA, in our DFT code, with steps from PET-MAD (96 atoms): 1,062 s on 8 vCPUs (Intel Xeon).", "LDA single points in our DFT code, with a search for lower electronic states (96 atoms): 114 s on 8 vCPUs (Intel Xeon).", "HSE06 single points in our DFT code, with a search for lower electronic states (96 atoms): 1,428 s on 16 vCPUs (Intel Xeon)."]}